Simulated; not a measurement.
{"formula": "AlVO3", "space_group": "P2_1/m", "property": "band gap", "method": {"name": "HSE06, without phonons or spin–orbit coupling", "program": "dft", "known_error": "In our tests on seven magnetic oxides of Ti or V, HSE06's gap was 0.9 to 2.2 eV wider than the measured one."}, "notes": ["Whether the gap is direct is judged in the zone of the magnetic cell, which is twice as large as the crystal's primitive cell and folds its bands.", "Excitations within a partly filled d shell can absorb light far below this gap.", "The remaining notes are on the crystal's structure and ground state.", "r²SCAN+U can choose the wrong magnetic order, or give one to a crystal that really has none."], "values": {"band_gap_eV": 3.51, "gap_type": "indirect", "least_direct_gap_eV": 3.57, "sizes_of_the_largest_moments_within_atomic_spheres_μB": {"V": 1.56}}, "structure": {"cell": {"a": 5.028, "b": 3.107, "c": 7.105, "beta": 103.34}, "sites": [["Al", "2e", 0.1394, 0.25, 0.153], ["V", "2e", 0.2806, 0.25, 0.5867], ["O", "2e", 0.4559, 0.25, 0.3548], ["O", "2e", 0.8037, 0.25, 0.9485], ["O", "2e", 0.9592, 0.25, 0.3497]], "relaxed_in": "r²SCAN+U (U = 1 eV on V)", "starting_structure": "a calculated one from the Alexandria database"}, "ground_state": {"method": "r²SCAN+U", "program": "dft", "energy_above_hull_meV_per_atom": 94, "band_gap_eV": 2.08, "magnetic_order": "antiferromagnetic"}, "notes_on_the_results": {"notes": ["The remaining notes are on the crystal's structure and ground state.", "Another structure of this formula, one from the Materials Project in space group R-3, lies 71 meV per atom below the crystal."]}, "run_times": {"this_property": ["HSE06 single point with band energies (20 atoms, 36 k-points, bands at 9 k-points, spin-polarised): 61 s on 16 vCPUs (AMD EPYC)."]}}